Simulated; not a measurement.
{"formula": "Ag", "space_group": "Fm-3m", "property": "dilute substitutional solute", "of": {"solute": "Fe"}, "method": {"name": "r²SCAN supercell, relaxed in a fixed cell and corrected for its strain", "program": "dft", "known_error": "In pure non-magnetic metals, plain r²SCAN missed 22 measured heats of solution by 0.13 eV on average and up to 0.5, 32 changes of volume by 0.6 Å³ and up to 3.8, with transition metals' the worst, and 18 bindings with a vacancy by 0.07 eV and up to 0.2, and all three heats at saturation were 0.3 to 0.7 eV too high."}, "notes": ["One atom of Fe took the place of one of Ag in a supercell of 48 atoms that repeats every 10.1 Å, and the atoms were relaxed in the fixed cell.", "No site between the atoms was calculated. Each relaxation kept its starting symmetry, so a lower form with less would have been missed. Zero-point motion and the entropy of vibrations are left out."], "structure": {"cell": {"a": 4.105}, "sites": [["Ag", "4a", 0, 0, 0]], "relaxed_in": "r²SCAN", "starting_structure": "a measured one from the Crystallography Open Database"}, "values": {"replaces": "Ag", "heat_of_solution_from_its_element_eV": 1.25, "heat_of_solution_at_saturation_eV": 1.25, "change_of_volume_Å3_per_solute_atom": -3.4, "solute_moment_μB": 3.2}, "ground_state": {"method": "r²SCAN", "program": "dft", "energy_above_hull_meV_per_atom": 0, "magnetic_order": "none"}, "notes_on_the_results": {"notes": ["Its heat of solution is 1.25 eV, counted from ferromagnetic bcc Fe (space group Im-3m). None of the compounds of Fe that were calculated would form first, so the heat at saturation is the same. The higher that is, the less dissolves. r²SCAN puts the magnetic metal Fe too low in energy beside many of its compounds, so a heat that is counted from it may be some tenths of an eV too high, above all where the solute loses its moment.", "Relaxing moves the nearest atoms: 12 Ag by 0.03 Å inwards on average. By the cell's stress and the host's bulk modulus, each atom of Fe would shrink the crystal by 3.4 Å³, or 20% of a mean atom's volume. The Fe has a moment of 3.20 μB. A real solute's may fluctuate or be screened, which this calculation can't show, and its size and heat depend on it. The cell has a net moment of 3.17 μB, along the solute's."]}, "run_times": {"this_property": ["Choice of a supercell: 3 s on 16 vCPUs (AMD EPYC).", "r²SCAN single point, 3 runs (1 atom, 8,640 k-points): 38 to 40 s each on 4 vCPUs (AMD EPYC), summing to 2.0 min.", "r²SCAN single point, 2 runs (48 atoms, spin-polarised): 3.6 min (3×3×3 k-mesh) and 19 min (180 k-points) on 16 vCPUs (AMD EPYC).", "r²SCAN relaxation in a fixed cell, 3 runs (48 atoms, 3×3×3 k-mesh): from 39 s (3 steps) to 5.0 min (spin-polarised, 4 steps) on 16 vCPUs (AMD EPYC), summing to 6.6 min.", "Together these used 8.0 vCPU-hours.", "Its runs, timed or not, include those on the perfect crystal, but not any shared ones behind its elements' energies and its competing phases."]}}